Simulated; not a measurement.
{"formula": "BeCr2PaO6", "space_group": "P1", "property": "band gap", "method": {"name": "HSE06, without phonons or spin–orbit coupling, but for the values that name the coupling", "program": "dft", "known_error": "In our tests on 44 magnetic insulators of 3d metals, HSE06 missed the measured gap, mostly an edge of absorption, by 0.7 eV on average, and was usually too wide."}, "notes": ["Whether the gap is direct is judged in the zone of the magnetic cell, which is twice as large as the crystal's primitive cell and folds its bands.", "Excitations within a partly filled d shell can absorb light far below this gap.", "That is with the moments along c, and is only an estimate, since a magnet's band edges may be other states in the two methods.", "The remaining notes are on the crystal's structure and ground state.", "Few compounds of Pa have been made, so a missing competing phase is likelier than usual.", "r²SCAN+U can choose the wrong magnetic order, or give one to a crystal that really has none."], "caution": "The crystal's structure or ground state is in some doubt; see the notes after the results.", "structure": {"cell": {"a": 5.22, "b": 5.045, "c": 5.528, "alpha": 89.72, "beta": 65.63, "gamma": 60.31}, "sites": [["Be", "1a", 0, 0, 0], ["Cr", "1a", 0.5044, 0.7548, 0.2339], ["Cr", "1a", 0.4875, 0.2757, 0.7582], ["Pa", "1a", 0.9224, 0.5412, 0.6146], ["O", "1a", 0.0606, 0.1157, 0.4202], ["O", "1a", 0.3466, 0.6925, 0.9688], ["O", "1a", 0.3784, 0.5165, 0.4839], ["O", "1a", 0.6247, 0.8974, 0.4798], ["O", "1a", 0.7253, 0.9597, 0.9571], ["O", "1a", 0.9541, 0.3347, 0.9737]], "relaxed_in": "r²SCAN+U (U = 1 eV on Cr)", "starting_structure": "a calculated one from the Alexandria database"}, "values": {"band_gap_eV": 2.8, "gap_type": "indirect", "least_direct_gap_eV": 2.88, "band_gap_with_spin_orbit_eV": 2.68, "sizes_of_the_largest_moments_within_atomic_spheres_μB": {"Cr": 3.03}}, "ground_state": {"method": "r²SCAN+U", "program": "dft", "energy_above_hull_meV_per_atom": 291, "band_gap_eV": 1.45, "band_gap_with_spin_orbit_eV": 1.34, "magnetic_order": "antiferromagnetic"}, "notes_on_the_results": {"notes": ["The gap with spin–orbit coupling is HSE06's, less the 0.12 eV that the coupling takes from the gap in r²SCAN+U on this structure.", "The remaining notes are on the crystal's structure and ground state.", "The lowest calculated mixture of competing phases rests on the fitted energy of Cr, with which that metal's compounds are usually off by 0.1 eV for each of its atoms, and seldom by over 0.3. Alloys and other metal-rich compounds of Cr are left out in r²SCAN+U, and one of them might lower the mixture."]}, "run_times": {"this_property": ["HSE06 single point with band energies (20 atoms, 32 k-points, bands at 1 k-point, spin-polarised): 2.7 min on 16 vCPUs (AMD EPYC)."]}}